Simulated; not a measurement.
{"formula": "Tl3Sr2NpS6", "space_group": "C2/m", "property": "effective masses", "method": {"name": "r²SCAN+rVV10 without spin–orbit coupling or phonons, as the bare bands' conductivity masses, averaged over each edge's carriers at 300 K", "program": "The DFT code and BoltzTraP2 26.3.1", "known_error": "We have no test on magnets or on bands as narrow as its electrons', whose masses depend strongly on the functional, and whose real carriers often hop as small polarons."}, "notes": ["A carrier's mass is the harmonic mean over directions.", "The distance to the next band is the least at one k-point, among the states within 0.1 eV of the edge.", "The moments are held in their order, which a real crystal may have lost at 300 K. Another order, even of nearly the same energy, can halve or double a heavy mass.", "In reality an actinide's 5f bands are much changed by spin–orbit coupling and by correlation, which are left out, so the figures for any edge that is made of them are only a rough guide.", "The remaining notes are on the crystal's structure and ground state.", "A partly filled 5f shell has several states in r²SCAN, and a calculation can end in one that is up to 0.1 eV per atom above the lowest, with another gap and another ranking of the magnetic orders.", "The ground state's moments on neptunium are the spins alone, without the orbital moments that spin–orbit coupling brings. The real moments on neptunium, and their order, may be quite different, or they may vanish.", "r²SCAN puts the filled 5f levels of neptunium too high and the empty ones too low, so the real gap may be much wider than r²SCAN's.", "r²SCAN+rVV10 can choose the wrong magnetic order, or give one to a crystal that really has none."], "caution": "Some of these results are doubtful; see the notes after them.", "values": {"electron_mass_mₑ": 12, "electron_masses_by_direction_mₑ": {"along b": 5.5, "at 5° from c": 25, "at 5° from the normal to the bc plane": 30}, "electron_density_of_states_mass_mₑ": 9.9, "effective_density_of_conduction_states_at_300_K_per_cm3": 7.8e+20, "distance_to_the_next_conduction_band_of_its_spin_eV": 0.08, "hole_mass_mₑ": 1.0, "hole_masses_by_direction_mₑ": {"along c": 0.63, "normal to the bc plane": 1.2, "along b": 1.9}, "hole_density_of_states_mass_mₑ": 1.1, "effective_density_of_valence_states_at_300_K_per_cm3": 2.7e+19, "distance_to_the_next_valence_band_of_its_spin_eV": 0.23}, "structure": {"cell": {"a": 7.288, "b": 12.475, "c": 7.667, "beta": 108.08}, "sites": [["Tl", "2a", 0, 0, 0], ["Tl", "4g", 0, 0.3315, 0], ["Sr", "4h", 0, 0.1646, 0.5], ["Np", "2d", 0, 0.5, 0.5], ["S", "4i", 0.2736, 0, 0.7203], ["S", "8j", 0.2157, 0.3526, 0.7042]], "relaxed_in": "r²SCAN+rVV10", "starting_structure": "a calculated one from the Alexandria database"}, "ground_state": {"method": "r²SCAN+rVV10", "program": "dft", "energy_above_hull_meV_per_atom": 43, "magnetic_order": "antiferromagnetic"}, "notes_on_the_results": {"notes": ["The gap of these bands, 0.77 eV, is well under HSE06's, 1.34, so their edges may be other states than the real ones, or have other shapes.", "The magnetic cell is twice as large as the crystal's primitive cell. That folds the bands, so the next band can be the same one, brought from another wavevector."]}, "run_times": {"this_property": ["r²SCAN+rVV10 single point with band energies, 5 runs (24 atoms, 60 k-points, spin-polarised): from 3.5 min (bands at 34 k-points) to 9.2 min (bands at 214 k-points) on 16 vCPUs, summing to 30 min.", "BoltzTraP2, band interpolation and Boltzmann transport (24 atoms, 12 bands, 341 irreducible k-points): 6 s on 4 vCPUs (AMD EPYC).", "Together these used 8.1 vCPU-hours."]}}